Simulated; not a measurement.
{"material": "amorphous SiO₂/largely crystalline HfO₂ with an oxide layer of 75% Ba and 25% Ti", "family": "dipole layers between amorphous silica and largely crystalline hafnia", "design": {"dopant": "Ba", "codopant": "Ti", "share": 25}, "added_cations_1e14_per_cm2": {"Ba": 5.44, "Ti": 1.81}, "method": "Learned potentials made this structure. NEP89 quenched the two films, and PET-MAD relaxed them, and then, with every mass set to 25 u, melted the middle of the stack at 5000 K, held it at 3200 K for 4.5 ps, cooled it to 1400 K in 9 ps and then to 100 K, and relaxed it. r²SCAN at 500 eV (PAW, Γ point, dipole correction) then relaxed it for up to 12 steps, towards 0.12 eV/Å. Atoms tagged 0 stayed where the potentials put them, and those tagged 2 moved as one body. The undoped stacks' and crystalline oxides' values were calculated beforehand in the DFT code, with the same PAW files. A threshold shift is the vacuum step of a blank, which is the same stack with a layer of HfO₂, less this stack's.", "check_against_measurements": "This method missed its check: for six elements, differences between mean shifts were 0.32 V off, where 0.25 was allowed and predicting no change gives 0.44. That supports a large change's direction, and not its size. The other quantities are unchecked. No measured shift was compared for Ba. Measured with Ti alone, in other stacks: about +0.25 V for 1 nm of its oxide (Maeng et al., Applied Physics Letters 96, 082905, 2010).", "limits": "There is no silicon channel, gate metal or fixed charge, and the layer was put at the interface by hand. The potentials have no explicit long-range electrostatics. PET-MAD's energies favour large dipoles more than r²SCAN's do, so it probably exaggerates differences between layers. The slab's free faces can set its gap. The melt's height is fixed by an assumed volume for each oxide, which the added thickness mostly repeats.", "note": "This is one small glass. Its step scatters from glass to glass by 0.6 to 1.2 V, depending on the layer, so only the mean of many is a prediction. A state's shares are as the DFT code divides it among the atoms, and another division would give other shares.", "zero_of_the_shifts": "The blank only adds HfO₂ to HfO₂, which should shift nothing, yet its vacuum step lies 0.26 ± 0.05 V from that of the stack with no layer, for an unknown cause. So the zero of these shifts is unsure by about that much, and those from the blank were mostly more negative than the measured ones.", "threshold_shift_of_all_cells_V": {"mean": -1.033, "standard_error": 0.081, "cells": 127, "mean_from_the_stack_with_no_layer": -0.768}, "r2SCAN": {"vacuum_step_hafnia_less_silica_eV": -0.254, "slab_gap_eV": 3.153, "highest_filled_state_shares": {"O": 0.93, "Si": 0.0, "Hf": 0.04, "Ba": 0.03, "Ti": 0.01}, "lowest_empty_state_shares": {"O": 0.21, "Si": 0.0, "Hf": 0.05, "Ba": 0.01, "Ti": 0.74}, "threshold_shift_V": -1.603, "largest_force_left_eV_per_angstrom": 0.111, "dopants": {"Ba": {"effective_coordination_number": 4.91, "oxygen_bond_angstrom": 2.69, "share_of_its_oxygens_on_Si": 0.58, "share_of_its_oxygens_on_Hf": 0.46}, "Ti": {"effective_coordination_number": 4.11, "oxygen_bond_angstrom": 1.877, "share_of_its_oxygens_on_Si": 0.2, "share_of_its_oxygens_on_Hf": 0.6}}, "Si_O_Si_bridges": 41, "oxygens_on_one_Si": 14, "O_O_bonds": 0}, "structure_from_the_learned_potentials": {"cell_angstrom": [10.5, 10.5, 30.0], "elements": "O O Si O Si O O O O O Si Si O O O O O O O Si O O Si O O O O O Si O O O O Si O Si O Si O O Si O O O Si O O O Si O Si Si Si Si Si O O O O O O O O O Si Si Si Si O Si O Si Hf O O O Hf Hf O O O O O O Hf Hf O O O O O O O O O O O O O O O Hf Hf O O Hf Hf O O Hf Hf O O O Hf O O Hf Hf Hf O Hf O O O O O Hf O O Hf Hf O Hf O O O O Hf Hf O O Hf Hf O Ba O Ba Ba Ti O Ba O Ba Ba O Ti O O O O O", "tags": "000100110111100000111011001101010000010101100100101111111100111110000000112212212121222121111221222222112111122221221122112121122211211112121112111111111111111111", "positions_angstrom": [[3.497, 2.172, 6.472], [4.709, 10.22, 8.799], [0.591, 2.062, 8.834], [7.398, 2.566, 9.399], [2.102, 1.363, 6.482], [1.678, 7.81, 5.375], [0.932, 1.943, 10.404], [4.714, 4.655, 13.201], [9.574, 1.588, 8.491], [0.042, 9.606, 14.482], [6.049, 3.409, 9.381], [8.526, 1.754, 12.284], [2.306, 2.744, 18.463], [1.025, 2.388, 5.817], [9.637, 4.157, 6.565], [4.038, 8.484, 6.027], [7.383, 0.137, 8.442], [5.687, 0.768, 6.632], [5.546, 0.365, 11.183], [5.18, 5.159, 11.788], [0.359, 5.165, 13.202], [10.448, 8.305, 9.108], [4.414, 10.097, 10.353], [5.528, 3.88, 10.813], [1.365, 6.654, 7.755], [8.922, 6.267, 8.186], [8.174, 7.681, 10.371], [2.275, 7.646, 10.047], [2.509, 8.99, 6.133], [8.541, 6.788, 12.894], [2.26, 10.498, 5.607], [2.909, 0.101, 10.575], [4.19, 7.248, 8.403], [8.236, 1.189, 9.31], [9.948, 6.637, 5.84], [6.011, 10.142, 7.774], [7.526, 5.428, 6.146], [3.878, 7.298, 9.995], [5.747, 3.474, 6.547], [6.085, 9.963, 15.956], [4.978, 2.168, 7.087], [10.244, 6.097, 10.555], [9.656, 1.386, 13.366], [4.911, 2.234, 8.73], [9.001, 5.64, 6.694], [7.061, 8.942, 12.34], [5.216, 6.1, 6.507], [1.629, 1.094, 8.031], [2.009, 1.151, 11.422], [0.963, 3.523, 8.194], [6.271, 10.345, 12.546], [9.433, 7.015, 9.544], [5.04, 9.178, 14.972], [3.71, 1.921, 18.618], [7.483, 7.44, 11.84], [3.987, 5.925, 10.84], [4.593, 8.518, 10.752], [2.788, 2.34, 12.096], [6.573, 4.87, 8.6], [2.074, 9.091, 7.685], [5.452, 7.702, 14.659], [8.636, 0.876, 10.863], [1.235, 0.168, 12.466], [3.525, 9.384, 15.55], [0.456, 0.553, 13.92], [6.244, 4.941, 6.993], [4.938, 7.596, 7.035], [1.471, 7.997, 8.68], [6.199, 8.6, 7.307], [1.042, 6.544, 6.156], [1.518, 5.007, 5.872], [0.704, 3.779, 6.592], [9.868, 8.87, 20.532], [6.746, 2.446, 18.788], [6.39, 6.514, 22.81], [9.89, 3.99, 22.62], [6.403, 3.745, 20.347], [8.14, 5.398, 23.102], [8.136, 9.277, 24.556], [6.121, 7.623, 19.026], [6.39, 3.989, 22.618], [6.117, 5.197, 18.973], [2.89, 6.513, 22.812], [8.066, 10.404, 21.021], [4.639, 5.399, 23.102], [1.138, 0.151, 23.088], [8.143, 6.838, 24.622], [8.124, 5.119, 20.732], [9.889, 1.27, 22.802], [10.185, 4.968, 18.75], [6.327, 6.313, 11.723], [1.185, 2.669, 20.723], [4.622, 5.07, 20.982], [4.637, 9.278, 24.56], [4.64, 6.838, 24.625], [1.086, 5.228, 20.93], [6.387, 9.241, 22.607], [4.638, 4.024, 24.571], [9.89, 6.516, 22.8], [4.637, 1.582, 24.617], [9.89, 9.244, 22.605], [6.39, 7.988, 24.193], [2.446, 9.031, 17.169], [3.469, 8.262, 18.708], [2.89, 9.239, 22.606], [7.879, 6.506, 19.066], [9.939, 3.83, 20.444], [3.134, 0.436, 19.08], [6.709, 10.273, 18.856], [1.138, 5.398, 23.101], [9.89, 7.986, 24.187], [1.14, 4.025, 24.573], [1.139, 1.582, 24.619], [4.391, 2.727, 19.891], [2.89, 7.987, 24.193], [2.888, 1.265, 22.801], [9.733, 7.544, 18.985], [6.37, 0.876, 17.293], [9.889, 2.732, 24.2], [6.389, 2.731, 24.199], [4.529, 1.825, 17.226], [1.024, 1.083, 19.237], [8.138, 4.024, 24.575], [8.606, 3.353, 12.056], [2.888, 3.989, 22.617], [4.722, 10.319, 21.012], [1.288, 7.448, 17.164], [4.638, 0.149, 23.086], [1.134, 6.837, 24.622], [6.389, 1.266, 22.804], [8.272, 1.215, 19.443], [2.742, 3.996, 20.443], [8.139, 1.582, 24.621], [3.049, 9.244, 20.494], [1.226, 10.408, 20.913], [9.927, 2.347, 18.925], [8.036, 7.904, 20.695], [1.138, 9.277, 24.559], [1.014, 6.491, 18.965], [8.139, 0.152, 23.087], [2.972, 5.584, 19.082], [8.018, 6.662, 17.14], [6.343, 9.067, 20.511], [2.889, 2.731, 24.196], [7.165, 1.127, 12.977], [3.715, 2.219, 14.375], [8.272, 1.168, 17.046], [1.654, 4.532, 11.082], [6.425, 5.688, 15.534], [4.645, 6.508, 19.59], [8.564, 4.437, 14.678], [0.46, 7.896, 12.619], [5.065, 10.19, 13.624], [10.057, 3.108, 16.352], [9.25, 9.013, 16.705], [9.796, 10.302, 19.157], [9.124, 4.899, 13.094], [4.546, 7.742, 20.94], [1.289, 1.573, 14.826], [1.288, 7.956, 20.377], [8.199, 2.657, 20.837], [1.172, 10.468, 17.476]]}, "structure_after_r2SCAN": {"cell_angstrom": [10.5, 10.5, 30.0], "elements": "O O Si O Si O O O O O Si Si O O O O O O O Si O O Si O O O O O Si O O O O Si O Si O Si O O Si O O O Si O O O Si O Si Si Si Si Si O O O O O O O O O Si Si Si Si O Si O Si Hf O O O Hf Hf O O O O O O Hf Hf O O O O O O O O O O O O O O O Hf Hf O O Hf Hf O O Hf Hf O O O Hf O O Hf Hf Hf O Hf O O O O O Hf O O Hf Hf O Hf O O O O Hf Hf O O Hf Hf O Ba O Ba Ba Ti O Ba O Ba Ba O Ti O O O O O", "tags": "000100110111100000111011001101010000010101100100101111111100111110000000112212212121222121111221222222112111122221221122112121122211211112121112111111111111111111", "positions_angstrom": [[3.497, 2.172, 6.472], [4.709, 10.22, 8.799], [0.591, 2.062, 8.834], [7.401, 2.567, 9.396], [2.102, 1.363, 6.482], [1.678, 7.81, 5.375], [0.953, 1.948, 10.398], [4.579, 4.737, 13.144], [9.574, 1.588, 8.491], [0.292, 9.77, 14.587], [6.055, 3.41, 9.385], [8.55, 1.758, 12.277], [2.302, 3.422, 18.158], [1.025, 2.388, 5.817], [9.637, 4.157, 6.565], [4.038, 8.484, 6.027], [7.383, 0.137, 8.442], [5.687, 0.768, 6.632], [5.611, 0.362, 11.126], [5.163, 5.189, 11.763], [0.253, 5.136, 13.387], [10.448, 8.305, 9.108], [4.442, 10.092, 10.353], [5.574, 3.899, 10.828], [1.365, 6.654, 7.755], [8.922, 6.267, 8.186], [8.146, 7.651, 10.317], [2.282, 7.677, 10.045], [2.509, 8.99, 6.133], [8.59, 6.851, 12.846], [2.26, 10.498, 5.607], [2.94, 0.092, 10.555], [4.19, 7.248, 8.403], [8.236, 1.189, 9.31], [9.948, 6.637, 5.84], [6.011, 10.142, 7.774], [7.526, 5.428, 6.146], [3.872, 7.311, 9.985], [5.747, 3.474, 6.547], [6.136, 10.635, 15.841], [4.978, 2.168, 7.087], [10.278, 6.112, 10.565], [9.672, 1.336, 13.342], [4.911, 2.234, 8.73], [9.001, 5.64, 6.694], [7.112, 8.959, 12.322], [5.216, 6.1, 6.507], [1.629, 1.094, 8.031], [2.073, 1.175, 11.384], [0.963, 3.523, 8.194], [6.313, 10.362, 12.505], [9.453, 7.01, 9.547], [5.085, 9.61, 15.11], [3.725, 2.681, 18.434], [7.504, 7.456, 11.806], [3.995, 5.919, 10.778], [4.612, 8.511, 10.754], [2.896, 2.36, 12.003], [6.573, 4.87, 8.6], [2.074, 9.091, 7.685], [5.36, 8.075, 15.239], [8.657, 0.886, 10.855], [1.299, 0.216, 12.441], [3.59, 10.104, 15.544], [0.575, 0.685, 13.878], [6.244, 4.941, 6.993], [4.938, 7.596, 7.035], [1.471, 7.997, 8.68], [6.199, 8.6, 7.307], [1.042, 6.544, 6.156], [1.518, 5.007, 5.872], [0.704, 3.779, 6.592], [9.971, 9.65, 20.459], [6.756, 3.091, 18.733], [6.486, 7.238, 22.733], [9.986, 4.715, 22.544], [6.475, 4.465, 20.266], [8.236, 6.123, 23.026], [8.232, 10.002, 24.479], [6.254, 8.291, 18.992], [6.486, 4.714, 22.542], [6.273, 5.859, 18.854], [2.986, 7.238, 22.735], [8.159, 11.125, 20.931], [4.735, 6.124, 23.025], [1.234, 0.875, 23.011], [8.239, 7.563, 24.546], [8.168, 5.826, 20.742], [9.985, 1.995, 22.725], [10.033, 5.834, 18.825], [6.329, 6.333, 11.764], [1.314, 3.421, 20.572], [4.749, 5.798, 20.894], [4.733, 10.003, 24.483], [4.736, 7.562, 24.548], [1.164, 5.958, 20.841], [6.483, 9.966, 22.53], [4.734, 4.749, 24.494], [9.986, 7.24, 22.724], [4.734, 2.307, 24.54], [9.986, 9.969, 22.528], [6.486, 8.713, 24.116], [2.446, 9.674, 17.093], [3.567, 9.053, 18.622], [2.986, 9.964, 22.529], [8.109, 7.162, 19.054], [10.002, 4.536, 20.394], [3.2, 1.22, 19.01], [6.844, 10.915, 18.748], [1.235, 6.123, 23.024], [9.986, 8.711, 24.11], [1.236, 4.749, 24.496], [1.235, 2.307, 24.542], [4.39, 3.526, 19.689], [2.986, 8.712, 24.116], [2.985, 1.99, 22.724], [9.842, 8.367, 18.882], [6.432, 1.538, 17.222], [9.986, 3.456, 24.123], [6.485, 3.456, 24.122], [4.616, 2.538, 17.081], [1.098, 1.822, 19.137], [8.234, 4.749, 24.498], [8.618, 3.36, 12.095], [2.984, 4.714, 22.54], [4.838, 11.043, 20.914], [1.389, 8.034, 17.119], [4.734, 0.874, 23.01], [1.231, 7.562, 24.546], [6.485, 1.99, 22.727], [8.35, 1.943, 19.348], [2.857, 4.772, 20.402], [8.235, 2.307, 24.544], [3.148, 10.02, 20.411], [1.313, 11.149, 20.826], [9.994, 3.106, 18.827], [8.173, 8.611, 20.63], [1.234, 10.002, 24.482], [1.064, 7.215, 18.961], [8.235, 0.877, 23.01], [3.051, 6.337, 19.031], [8.124, 7.3, 17.102], [6.468, 9.764, 20.44], [2.985, 3.456, 24.12], [7.184, 1.15, 12.954], [3.877, 2.324, 14.321], [8.318, 1.857, 16.956], [1.637, 4.521, 11.262], [6.415, 5.999, 16.005], [4.758, 7.27, 19.519], [8.363, 4.59, 14.705], [0.517, 7.907, 12.846], [5.093, 10.183, 13.535], [10.286, 3.44, 16.141], [9.207, 9.636, 16.669], [9.884, 11.068, 19.074], [9.011, 4.944, 13.142], [4.625, 8.47, 20.861], [1.361, 1.838, 14.643], [1.383, 8.7, 20.298], [8.275, 3.373, 20.747], [1.232, 11.152, 17.397]]}, "run_times": ["melt and quench of 2 cells with the learned potential PET-MAD, 64 runs (162 atoms): 2,388 to 5,431 s each on 4 vCPUs (AMD EPYC, Intel Xeon).", "r²SCAN relaxation, 127 runs (162 atoms): 102 to 823 s each on 16 vCPUs (AMD EPYC, Intel Xeon).", "HSE06 single point, 4 runs (162 atoms): 502 to 1,070 s each on 16 vCPUs (AMD EPYC, Intel Xeon)."]}